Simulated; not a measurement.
{"formula": "Sr2CuO2Br", "space_group": "R-3m", "property": "relaxed structure and formation energy", "method": {"name": "r²SCAN", "program": "dft", "known_error": "On oxides and halides in our tests, it missed measured formation enthalpies by 0.07 eV per atom and volumes by 1% on average. Its competing phases and elements may have used any of our builds. Put on one zero, their energies agreed within 0.13 meV per atom in nine of ten, but about one magnetic run in fifty ended in another state."}, "notes": ["A learned potential took the relaxation's first steps, and DFT finished it. No distortion of lower symmetry was looked for, except any that an order of spins or orbitals brings, so the crystal may be unstable against one.", "The hull is built from a list of measured and predicted phases of these elements, in the same method. Most of those were relaxed by a learned potential and then loosely by DFT, which in a few left the potential's cell as it was.", "In our tests the cohesive energies of 22 transition metals missed by 0.4 eV per atom on average, and a compound carries its elements' errors in proportion.", "Our list of phases has no other structure of this formula, so none was compared.", "r²SCAN binds monovalent Cu in oxides too weakly against divalent Cu and the metal, by about 0.1 eV for each Cu atom in our test against measurement. So it makes Cu₂O unstable against CuO and Cu, though the real one is stable.", "r²SCAN puts Cu's and Ag's filled d levels too high, so such a compound's gap is typically 0.8 to 1.5 eV too narrow, and can close."], "structure": {"cell": {"a": 4.043, "c": 28.322}, "sites": [["Sr", "6c", 0, 0, 0.2475], ["Cu", "3a", 0, 0, 0], ["O", "6c", 0, 0, 0.0633], ["Br", "3b", 0, 0, 0.5]], "relaxed_in": "r²SCAN", "before_relaxation": {"source": "a measured one from the Crystallography Open Database", "space_group": "R-3m", "cell": {"a": 4.023, "c": 28.511}, "sites": [["Sr", "6c", 0, 0, 0.2467], ["Cu", "3a", 0, 0, 0], ["O", "6c", 0, 0, 0.064], ["Br", "3b", 0, 0, 0.5]]}}, "values": {"formation_energy_eV_per_atom": -2.282, "energy_above_hull_meV_per_atom": 0, "cohesive_energy_eV_per_atom": 4.7, "band_gap_eV": 2.85, "gap_is_direct": false, "least_direct_gap_eV": 2.88, "density_g_per_cm3": 4.36, "volume_Å3_per_atom": 22.28, "magnetic_order": "none", "dimensions_of_bonding": 3, "is_polar": false, "nearest_neighbours_Å": {"Cu–O": 1.79, "Sr–O": 2.42, "Sr–Br": 3.27}, "neighbours": {"Sr": "3 O at 2.42 Å and 3 Br at 3.27 Å [SrO₃Br₃ octahedron, angles 76 to 113°]", "Cu": "2 O at 1.79 Å (180° apart)", "O": "1 Cu at 1.79 Å and 3 Sr at 2.42 Å", "Br": "6 Sr at 3.27 Å"}, "shortest_distances_of_other_pairs_Å": {"Sr–Cu": 3.37}, "lowest_mixture_of_other_formulas": [{"formula": "Sr2CuO3", "space_group": "Immm", "share_of_atoms": 0.5, "formation_energy_eV_per_atom": -2.317, "structure_is_from": "the Materials Project"}, {"formula": "Sr4OBr6", "space_group": "P6_3mc", "share_of_atoms": 0.306, "formation_energy_eV_per_atom": -2.58, "structure_is_from": "the Materials Project"}, {"formula": "SrO", "space_group": "Fm-3m", "share_of_atoms": 0.111, "formation_energy_eV_per_atom": -2.976, "structure_is_from": "the Materials Project"}, {"formula": "Cu", "share_of_atoms": 0.083}], "energy_above_that_mixture_meV_per_atom": -5}, "measured": ["Measured at an unlisted temperature: a = 4.023 Å and c = 28.511 Å (Boehlke et al., Zeitschrift für anorganische und allgemeine Chemie 574, 177, 1989; COD 2002429). The relaxed volume is 0.3% larger. In the measured cell, the relaxed fractional coordinates put every atom within 0.03 Å of its measured place.", "Measured: volume 22.21 Å³/atom (diffraction)."], "notes_on_the_results": {"notes": ["Through its 3 O and 3 Br, Sr shares edges with 9 Sr, and corners with 3 Sr (Sr–Br–Sr 180°). That count leaves out Cu.", "The formation energy is relative to fcc Sr (ferromagnetic in r²SCAN, unlike the real metal; the moments lower that metal by about 8 meV per Sr atom), fcc Cu, O₂ molecules and solid Br₂.", "The relaxed crystal is itself among the listed phases, one from the Materials Project, and the Materials Project or the COD lists a sample in its space group.", "No moments survive from a start with parallel spins.", "The band gap is indirect, from the zone-boundary point k = (0.5, 0, 0.5) to Γ. The least direct gap lies at the zone-boundary point k = (0.5, 0, 0.5). Here k is in the reciprocal axes of the conventional cell."]}, "run_times": {"relaxation_and_ground_state": ["r²SCAN single point, 2 runs (6 atoms): 6 s (392 k-points) and 12 s (100 k-points, spin-polarised) on 4 vCPUs (AMD EPYC).", "r²SCAN relaxation (6 atoms, 100 k-points, 5 steps): 8 s on 4 vCPUs (Intel Xeon Platinum 8259CL).", "r²SCAN single point with band energies, 2 runs (6 atoms, 100 k-points): 5 s (bands at 8 k-points) and 10 s (bands at 50 k-points) on 4 vCPUs (Intel Xeon).", "Together these used 2.7 vCPU-minutes."]}}